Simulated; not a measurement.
{"step": "MoO2NCl* → MoO2N* + Cl*", "face": "β-Mo₂N(001)", "about": "Part of a network of reactions for the thermal atomic layer deposition of Mo2N on itself. The slab was cut from the crystal at rev-vdW-DF2's lattice (a = 4.244, c = 7.987 Å), and is 10.3 Å thick, with its lowest 67% of atoms held and Mo and N outermost. In rev-vdW-DF2 it had the lowest surface energy of 12 endings with the film's own formula, of 8 low-index faces that aren't polar, each in its smallest cell. In rev-vdW-DF2's tests of this slab with Cl, CO and an adatom, a finer k-mesh than the energies' moved an energy of adsorption by up to 0.03 eV (1.3%), a wider cell (where the site was the same) by 0.01 eV (0.4%), and more held layers by 0.01 eV (0.6%), where the percentages are of those energies' mean size. In rev-vdW-DF2 3.5% of the bulk crystal's phonon modes are imaginary, down to 125i cm⁻¹, so it may distort, though this slab didn't. By that functional's static energies this ending would take up more N wherever the film is stable, so a lone fragment here binds to a face that would probably be partly covered. Vibrations are taken on a rigid slab, so by the reduced mass the stretch of a bond to one of its N, other than H's, can be a quarter or more too low. The film is taken to be this form of the crystal, though it may grow in another, or be amorphous.", "method": "Plane-wave PAW DFT in our DFT code. rev-vdW-DF2 made the structures and vibrations, from starts that learned potentials proposed, and r²SCAN+rVV10, optB88-vdW and RPBE are single points on those structures. optB88-vdW is close kin to rev-vdW-DF2, so their agreement shows little, and RPBE has no dispersion, so it binds large fragments too weakly. A star marks what is adsorbed. Each fragment is alone in its cell on a clean face, where a film that grows is crowded and rough. Energies are electronic, with no zero-point energy unless they say so. The slab is Mo72N36, with its lowest 72 atoms held, in a cell of 1.08 nm² by 27.5 Å, with a dipole correction. Its k-mesh is 2×2 shifted for structures and 3×3 shifted for energies, which are extrapolated from a Gaussian smearing of 0.2 eV. Each energy had a search for lower electronic states. rev-vdW-DF2's also tested for a magnet, and the other methods have spin only where it found one. Wavenumbers are with the slab held still, so by the reduced mass the stretch of a bond to one of its atoms is too low, by up to about half where that atom is much the lighter. Reactants and products are each at their lowest found, and apart, from runs that aren't among those timed here. Atoms count as bonded within 1.22 times the sum of their covalent radii plus 0.1 Å, and hollows of different stacking aren't told apart.", "search": "The learned potential PET-MAD began 18 scans and 40 guesses with the bonds half made, and refined the lowest, which it also tried at 24 other places. Another learned potential climbed from 32 copies of the lowest tops. DFT tried 3 of the lowest paths, and a lower one may exist. Moves between sites and conformers are taken to be faster than the step. One calculator jumped between all these structures, which is the likely cause of any warning on its trajectory's energy.", "known_errors": ["Against 15 barriers of small molecules on Ru, Rh, Ir and NiAl, derived from measurements (three are those of functionals that match molecular beams, one of them RPBE), the mean absolute error was 0.41 eV (46% of the mean size) in rev-vdW-DF2, 0.50 (55%) in r²SCAN+rVV10, 0.35 (39%) in optB88-vdW and 0.16 (18%) in RPBE. On average rev-vdW-DF2 put the 7 from the gas 0.56 eV (77%) too low, the 5 splittings on the surface 0.29 eV (31%) too low and the 3 recombinations 0.28 eV (22%) too high. In rev-vdW-DF2, 29 differences between them of over 0.2 eV (0.87 on average) were 58% off, and 86% had the right sign. So rev-vdW-DF2 missed our pass mark (0.2 eV and 25%, with differences under 50% off and 85% right in sign). RPBE met it. Trends between faces are barely tested. No measured case had a halogen, a precursor or a large ligand, or was on Mo or a silicide.", "In all 26 whole reactions that were checked against tabulated enthalpies (of metal halides, carbonyls and RuO₄), all four methods put the way from the gaseous precursor to the film too far uphill, by a mean 1.6 to 1.9 eV a molecule (47% to 57% of the mean size). Their spread doesn't show this error, and how it's shared among the steps is unknown.", "A random 162 steps were searched again on PET-MAD alone, about three times as hard and from another seed. In rev-vdW-DF2 its top was over 0.1 eV lower (about 14% of a typical barrier) in 24, and that much higher in 11. Only 10 of the lower ones were converged saddles that lead to the products, and those were at most 0.5 eV lower.", "As a test of the program alone, VASP made r²SCAN+rVV10 single points on the same structures for 1099 steps of smaller fragments without spin. Its barriers differed from our DFT code's by a mean 0.004 eV (0.6% of their mean size), and by at most 0.03."], "outcome": "The top is a saddle that was converged on DFT's forces, with a negative curvature along its mode. DFT relaxations from its two sides gave the structures before and after it. Those could stop at 0.05 eV/Å, so either may be a shelf and no true minimum.", "top_above_the_reactants_eV": {"rev-vdW-DF2": 0.13, "r²SCAN+rVV10": 0.13, "optB88-vdW": 0.12, "RPBE": 0.12, "range": "0.01 eV, 8% of their mean size (0.01 eV without RPBE)"}, "reaction_energy_eV": {"rev-vdW-DF2": -0.2, "r²SCAN+rVV10": -0.13, "optB88-vdW": -0.19, "RPBE": -0.12, "range": "0.08 eV, 50% of their mean size (0.07 eV without RPBE)", "signs": "agree"}, "rates": {"about": "By transition-state theory, at kT/h over the highest in free energy of the top and the two sides, with no tunnelling, diffusion or count of equivalent paths. Where two fragments meet, a constant is per site, and is to be multiplied by both coverages. The adsorbate's atoms vibrate harmonically on a rigid slab, with imaginary modes and those under 50 cm⁻¹ raised to that, which understates the entropy of what is loosely bound.", "°C": [200, 300, 400], "forward": {"rev-vdW-DF2_zero_point_change_to_the_top_eV": -0.01, "rev-vdW-DF2_prefactor_over_the_top_at_300_°C_per_s": "5.6e+12", "log10_rate_constant_per_s": {"rev-vdW-DF2": [11.5, 11.7, 11.9], "r²SCAN+rVV10": [11.5, 11.7, 11.9], "optB88-vdW": [11.6, 11.8, 12.0], "RPBE": [11.6, 11.8, 12.0], "range": [0.1, 0.1, 0.1], "range_without_RPBE": [0.1, 0.1, 0.1]}}, "backward": {"rev-vdW-DF2_zero_point_change_to_the_top_eV": 0.0, "rev-vdW-DF2_prefactor_over_the_top_at_300_°C_per_s": "1.6e+12", "log10_rate_constant_per_s": {"rev-vdW-DF2": [8.7, 9.3, 9.7], "r²SCAN+rVV10": [9.4, 9.9, 10.2], "optB88-vdW": [9.0, 9.6, 9.9], "RPBE": [9.7, 10.1, 10.4], "range": [1.0, 0.8, 0.7], "range_without_RPBE": [0.7, 0.6, 0.5]}}}, "in_rev-vdW-DF2": {"apart": {"MoO2NCl*": "Mo to 4 Mo; Cl to 1 Mo; N to 1 Mo; O to 1 Mo (×2)", "MoO2N*": "Mo to 4 Mo; N to 2 Mo; O to 1 Mo (×2)", "Cl*": "Cl to 2 Mo"}, "along_the_path": {"before": {"eV_against_the_top_on_the_structures_mesh": -0.14, "parting_Mo1–Cl2_Å": 2.65, "bonded": "Mo to 4 Mo; Cl to 1 Mo; N to 1 Mo; O to 1 Mo (×2)"}, "top": {"eV_against_the_top_on_the_structures_mesh": 0.0, "parting_Mo1–Cl2_Å": 3.29, "bonded": "Mo to 4 Mo; Cl to 1 Mo; N to 1 Mo; O to 1 Mo (×2)"}, "after": {"eV_against_the_top_on_the_structures_mesh": -0.11, "parting_Mo1–Cl2_Å": 3.92, "bonded": "Mo to 4 Mo; Cl to 2 Mo; N to 1 Mo; O to 1 Mo (×2)"}}, "at_the_top": {"bonds_to_the_slab_Å": {"Mo1–Mo(s)": [2.69, 2.72, 2.73, 3.16], "Cl2–Mo(s)": [2.45], "N3–Mo(s)": [1.96], "O4–Mo(s)": [1.92], "O5–Mo(s)": [1.91]}, "own_bonds_Å": {"Mo1–N3": 1.78, "Mo1–O4": 1.95, "Mo1–O5": 1.96}, "bader_charge_e": -2.03, "bader_charges_e": {"Mo1": 1.52, "Cl2": -0.6, "N3": -0.97, "O4": -0.99, "O5": -0.99}, "work_function_eV": {"clean": 4.15, "with_it": 4.9}, "d_band_centre_of_the_bonded_atoms_when_clean_eV": -0.3, "largest_move_of_a_slab_atom_Å": 0.24, "wavenumbers_cm-1": "73i 92 114 137 214 231 241 252 339 390 396 516 623 628 779", "structure_Å": "Mo1 0.00 0.00 1.72; Cl2 -2.48 -2.15 1.91; N3 1.28 1.24 1.74; O4 1.06 -1.63 1.82; O5 -1.62 1.10 1.80; Mo(s) 1.34 1.30 -0.22; Mo(s) -1.69 -1.68 -0.36; Mo(s) 1.23 -1.63 -0.09; Mo(s) -1.57 1.26 -0.10"}}, "run_times": ["a search for a fragment's poses with the learned potential PET-MAD (113 atoms): 1,136 s on 16 vCPUs (Intel Xeon).", "a search for a step's saddles with the learned potential PET-MAD (113 atoms): 1,007 s on 16 vCPUs (Intel Xeon).", "rev-vdW-DF2 search for a saddle and its ends in our DFT code, with the learned potential PET-MAD choosing the steps, 2 runs (113 atoms): 948 to 2,095 s each on 16 vCPUs (Intel Xeon).", "rev-vdW-DF2 relaxation of a slab in our DFT code (108 atoms): 56 s on 16 vCPUs (AMD EPYC).", "rev-vdW-DF2 single point on a slab in our DFT code, with a search for lower electronic states, 3 runs (108 to 113 atoms): 31 to 1,487 s each on 16 vCPUs (AMD EPYC, Intel Xeon).", "r²SCAN+rVV10 single point on a slab in our DFT code, with a search for lower electronic states, 2 runs (108 to 113 atoms): 227 to 360 s each on 16 vCPUs (AMD EPYC, Intel Xeon).", "optB88-vdW single point on a slab in our DFT code, with a search for lower electronic states, 2 runs (108 to 113 atoms): 83 to 95 s each on 16 vCPUs (AMD EPYC, Intel Xeon).", "RPBE single point on a slab in our DFT code, with a search for lower electronic states, 2 runs (108 to 113 atoms): 110 to 122 s each on 16 vCPUs (Intel Xeon).", "searches for saddles and their ends with a learned potential, and not DFT (113 atoms): 10 s on one shared H100.", "rev-vdW-DF2 force constants of an adsorbate by finite differences in our DFT code (113 atoms): 842 s on 16 vCPUs (AMD EPYC)."]}